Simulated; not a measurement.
{"formula": "Ba3Ti2O7", "space_group": "I4/mmm", "property": "point defect", "of": {"defect": "Ti vacancy"}, "method": {"name": "r²SCAN supercell at one k-point, searched from several starting structures in PBEsol, corrected for its size, and set against HSE06's band edges", "program": "VASP 6.6.1, with our DFT code for the band edges and the permittivity, and pydefect 0.10.1 for the correction"}, "notes": ["Charges from +2 to −4 were calculated, in a supercell of 108 atoms whose images lie 12.0 Å apart. There, at one mean-value k-point, away from Γ, VASP relaxed 52 defect structures with PBEsol, and then, with r²SCAN, the best at each charge that the defect held. A relaxation stops, often at its first step in the second functional, once it is predicted to gain under 4 meV more in the first or 8 meV in the second, and that gain is counted. One that runs out of steps may have up to 50 meV left. The size correction (after Kumagai and Oba) uses a static permittivity taken as 30 to over 200 by axis. In our DFT code's perturbation theory with r²SCAN a polar vibration is imaginary, at 166i cm⁻¹, so the crystal has no static permittivity of its own, and that vibration is taken as real and very soft.", "At a charge of −2 or above, the vacancy's holes can bond the anions around it in many ways. So further starting structures brought those anions together, or moved one towards the empty site. The most promising new structures, if any, were also relaxed in r²SCAN, and count where it finds them clearly lower. A still lower one isn't ruled out.", "Only the nearest neighbours are listed, so longer bonds may be left out.", "The remaining notes are on the crystal's structure and ground state.", "The gap in r²SCAN is typically 20 to 30% too narrow, by our tests."], "caution": "Some of these results are doubtful; see the notes after them.", "structure": {"cell": {"a": 4.004, "c": 21.34}, "sites": [["Ba", "2a", 0, 0, 0], ["Ba", "4e", 0, 0, 0.1833], ["Ti", "4e", 0, 0, 0.405], ["O", "2b", 0, 0, 0.5], ["O", "4e", 0, 0, 0.3142], ["O", "8g", 0, 0.5, 0.0945]], "relaxed_in": "r²SCAN", "starting_structure": "a calculated one from the Alexandria database"}, "values": {"stable_charges": null, "transition_levels": null, "formation_energy_with_fermi_level_at_valence_band_top_eV": null, "formation_energy_with_fermi_level_in_mid_gap_eV": null}, "ground_state": {"method": "r²SCAN", "program": "our DFT code", "energy_above_hull_meV_per_atom": 7, "magnetic_order": "none"}, "notes_on_the_results": {"notes": ["By its imaginary polar vibration the perfect crystal would distort at 0 K, and these numbers are for the undistorted form.", "In our DFT code's perturbation theory with r²SCAN a polar vibration at Γ is imaginary, at 166i cm⁻¹, so the crystal would distort, unless zero-point motion or heat holds it. The numbers below are for its undistorted form, and may include some of that distortion's gain. Any correction for the cell's size uses a stand-in for its permittivity. So they are printed only as calculated, and, whatever is said below, none counts as a value.", "The band edges are HSE06's, by our DFT code, 3.4 eV apart. Aligned by the mean electrostatic potential, HSE06's valence-band top lies 0.72 eV below r²SCAN's, and its conduction-band bottom 0.38 eV above r²SCAN's, whose gap is 2.29 eV with the supercell's settings. Unless it is said below, a deep level stays put while those edges move, so its depth changes by that edge's shift.", "As the Fermi level rises through the gap, the defect's charge goes from +2 to 0, then −3, then −4. (+2/0) lies 1.02 eV above the valence-band top and 2.37 eV below the conduction-band bottom. It takes more than one electron at once, but there the charge +1 lies 0.03 eV higher, so near that a negative U isn't shown. (0/−3) lies 1.21 eV above the valence-band top and 2.18 eV below the conduction-band bottom. It takes more than one electron at once (negative U), and there the charge −1 lies 0.35 eV higher and −2 lies 0.39 eV higher. (−3/−4) lies 1.40 eV above the valence-band top and 1.99 eV below the conduction-band bottom: its hole traps itself on a single O (one with 5 Ba neighbours). That comes from the closed shell's own orbital, counted from the band edge, which avoids the self-interaction that spreads such a carrier. This level moves with that edge, so HSE06's shift is no part of its depth.", "At a charge of −4, its 6 nearest O (at first 1.94 to 2.03 Å away) move by 0.2 to 0.5 Å outwards. At a charge of 0, one O atom nearby moves 1.7 Å towards the site, and then has 2 O at 1.46 to 1.50 Å. At a charge of +2, one O atom nearby moves 1.4 Å, and then has 2 O at 1.40 to 1.69 Å, while one other O atom moves 1.1 Å towards the site, and 4 atoms have between them formed 2 O–O bonds of 1.36 to 1.40 Å. At a charge of −3 the defect has the trapped hole. 79% of its orbital is on one O, with 12% on one Ba nearby. The O's 5 bonds to Ba, of 2.44 to 2.69 Å, lengthen by between 0.00 and 0.14 Å.", "At a charge of −2 it can rearrange, but the best such structure that was found misses being stable by 0.39 eV where it comes nearest: one O atom nearby moves 2.8 Å, and then has 1 O at 1.44 Å.", "Formation energy: 2.81 eV with the Fermi level in mid-gap (2.53 eV at the valence-band top and −3.98 eV at the conduction-band bottom), under the conditions of growth that favour the defect most, with a chemical potential, counted from the element at 0 K, of −8.88 eV for Ti, in equilibrium with O₂ gas at 1000 K and 1 bar, solid Ba₂TiO₄ from the Materials Project and solid BaTiO₃ from the Materials Project. Under the conditions that favour it least, it costs 8.61 eV more. Where the energy is below zero, the defect would form until it had moved the Fermi level. These energies put the crystal 7 meV per atom above its competing phases of other formulas, which is within the functional's error, so it is taken as level with them, which narrows the chemical potentials' range or fixes them.", "At a charge of 0 the defect can capture an electron from the conduction-band bottom, which frees 1.83 eV. Its luminescence isn't settled, since with the atoms held the charge of −1 didn't stay on the defect, so these numbers are only for information. The atoms then move, by 5.3 amu^½ Å in mass-weighted distance, and give 2.09 eV to phonons, which is more than that, so it gives off no light. Of that relaxation, 0.15 eV is the correction for the cell's size, mostly for the ions' polarisation beyond it. The motion and its forces are only those within the cell. By the forces that set off that motion, the phonons' mean energy is 13 meV, and so the Huang–Rhys factor is 162. The two states' parabolas cross 0.01 eV up, which is the classical barrier to capture without light. Any error in HSE06's gap passes into these energies. This capture is at the level (0/−1), 1.56 eV above the valence-band top and 1.83 eV below the conduction-band bottom. That isn't among the levels above, since the state at a charge of −1 misses being stable by 0.35 eV where it comes nearest. In that state, with one unpaired electron and 88% of the atoms' spin on two O, one O atom nearby moves 1.4 Å, and then has 1 O at 1.35 Å.", "Another form of this crystal is 2 meV per atom lower, so this one may be unstable to a distortion that this supercell can't hold."], "on_the_method": {"known_error": "This sort of defect wasn't checked systematically, but donors' levels deeper than 0.1 eV were 0.4 eV from measured ones on average, and anion vacancies' 0.6 eV; formation energies were 0.5 eV off for Schottky and Frenkel pairs, nearly all in halides, and a like calculation of neutral oxygen vacancies was 0.8 eV off."}}, "run_times": {"this_property": ["Our DFT code, r²SCAN single point (12 atoms, 64 k-points): 6 s on 4 vCPUs (AMD EPYC).", "Our DFT code, HSE06 single point with band energies (12 atoms, 64 k-points, bands at 2 k-points): 16 min on 16 vCPUs (AMD EPYC).", "Our DFT code, r²SCAN single point with band energies (12 atoms, 147 k-points, bands at 4 k-points): 8 s on 4 vCPUs (AMD EPYC).", "Our DFT code, r²SCAN DFPT Γ-point phonons, permittivity and Born charges with their ground state (12 atoms, 100 k-points, further k-points of its own for the field's response): 22 s on 16 vCPUs (AMD EPYC).", "pydefect, finite-size charge corrections, 55 runs: 2 to 9 s each on 4 vCPUs, summing to 2.8 min.", "Its runs, timed or not, include those on the perfect crystal, and any on an element, but not those behind its hull of competing phases."]}}